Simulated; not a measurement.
{"formula": "Tl3ThBr7", "space_group": "Cm", "property": "core-level binding energy in X-ray photoemission", "of": {"line": "Br 3d5/2"}, "method": {"name": "HSE06 without the valence electrons' spin–orbit coupling, with a core electron taken out of one atom in a supercell of 44 atoms, and the valence electrons relaxed (ΔSCF)", "program": "dft", "known_error": "In our tests without moments, this calculation in HSE06 put 15 measured lines of elements past Ti too low by 0.4 to 2.8 eV, so only differences between one element's crystals should be set against measurements."}, "notes": ["The hole leaves the supercell charged. The DFT code adds 0.43 eV for its periodic images, with the electrons' permittivity of 4.0 to 4.2 that it gives in r²SCAN.", "Counted from the valence band's top, an energy tells as much of that top as of the atom's charge, and a spectrum that is counted from the Fermi level would lie higher.", "The sites of Br are numbered as the structure lists them, and a value without a site is the mean over its atoms.", "The energies are the calculation's own, with no measured line to set their scale. In the supercell, the DFT code's search for a lower state of the electrons was off. Satellites, vibrations and surfaces are left out.", "The remaining notes are on the crystal's structure and ground state.", "Without spin–orbit coupling, the gap in r²SCAN+rVV10 of a halide of Tl or Pb is typically about 10% too narrow.", "With spin–orbit coupling a gap in r²SCAN+rVV10 is usually too narrow, so it needn't be nearer the real one than the gap without."], "caution": "The crystal's structure or ground state is in some doubt; see the notes after the results.", "values": {"binding_energy_from_the_valence_band_top_eV": 66.23, "binding_energy_from_the_valence_band_top_by_site_eV": {"Br1": 66.3, "Br2": 66.46, "Br3": 66.49, "Br4": 66.09, "Br5": 66.09}, "counted_from": "the valence band's top"}, "structure": {"cell": {"a": 11.266, "b": 9.731, "c": 8.947, "beta": 126.73}, "sites": [["Tl", "2a", 0, 0, 0], ["Tl", "4b", -0.008, 0.2962, 0.3848], ["Th", "2a", 0.4311, 0, 0.828], ["Br", "2a", 0.1172, 0, 0.471], ["Br", "2a", 0.2725, 0, -0.0172], ["Br", "2a", 0.6454, 0, 0.754], ["Br", "4b", 0.1308, 0.3172, 0.1431], ["Br", "4b", 0.3751, 0.2724, 0.6589]], "relaxed_in": "r²SCAN+rVV10", "starting_structure": "a calculated one from the Alexandria database"}, "ground_state": {"method": "r²SCAN+rVV10", "program": "dft", "energy_above_hull_meV_per_atom": 48, "magnetic_order": "none"}, "notes_on_the_results": {"notes": ["The same calculation in plain r²SCAN gives a mean of 67.68 eV. Part of that difference is the core's own, and alike in all of the element's crystals.", "The energies include +0.06 eV, by which a finer search of the k-points moves their zero in the ground state's own functional.", "The remaining notes are on the crystal's structure and ground state.", "The crystal's relaxation moved far from the starting structure."]}, "run_times": {"this_property": ["HSE06 single point (11 atoms, 16 k-points): 44 s on 16 vCPUs (Intel Xeon).", "r²SCAN DFPT permittivity and Born charges with their ground state (11 atoms, 24 k-points, further k-points of its own for the field's response): 45 s on 16 vCPUs (Intel Xeon).", "pydefect, image-charge correction: 2 s on 4 vCPUs (AMD EPYC).", "HSE06 ΔSCF core-level binding energy from a ground state and a spin-polarised core-hole run, 5 runs (44 atoms, 4 k-points): 16 to 53 min each on 32 vCPUs (Intel Xeon), summing to 2.2 h.", "r²SCAN+rVV10 single point (11 atoms, 16 k-points): 16 s on 4 vCPUs (Intel Xeon).", "r²SCAN single point (11 atoms, 16 k-points): 8 s on 4 vCPUs (Intel Xeon).", "r²SCAN ΔSCF core-level binding energy from a ground state and a spin-polarised core-hole run, 5 runs (44 atoms, 4 k-points): 65 s to 2.0 min each on 16 vCPUs (Intel Xeon), summing to 6.7 min.", "Together these used 74 vCPU-hours."]}}